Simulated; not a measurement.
{"formula": "GaRhMoO6", "space_group": "P4_2nm", "property": "electric field gradients and quadrupole couplings", "method": {"name": "r²SCAN", "program": "dft", "known_error": "In our tests on 74 crystals, 83 quadrupole couplings of various elements lay typically 10% from the measured ones, and within 25% four times in five, though small ones can be far off."}, "notes": ["The gradients are for atoms at rest. Vzz is the tensor's principal value of largest size. A coupling is the size of eQVzz/h, for the isotope's tabulated quadrupole moment Q (Stone, IAEA, INDC(NDS)-0833, 2021). A site's number counts its element's sites in the structure's order."], "caution": "Some of these results are doubtful; see the notes after them.", "values": {"sites": {"Ga": {"Vzz_1e21_V_per_m2": 1.1, "asymmetry": 0.1, "Vzz_axis": "at right angles to c", "isotope": "69Ga", "quadrupole_coupling_size_MHz": 4.54, "highest_NQR_line_MHz": 2.27}, "Rh": {"Vzz_1e21_V_per_m2": 2.39, "asymmetry": 0.1}, "Mo": {"Vzz_1e21_V_per_m2": -1.23, "asymmetry": 0.93, "isotope": "95Mo", "quadrupole_coupling_size_MHz": 0.653, "highest_NQR_line_MHz": 0.175}, "O1": {"Vzz_1e21_V_per_m2": 6.86, "asymmetry": 0.57, "isotope": "17O", "quadrupole_coupling_size_MHz": 4.24, "highest_NQR_line_MHz": 1.21}, "O2": {"Vzz_1e21_V_per_m2": -8.43, "asymmetry": 0.69, "isotope": "17O", "quadrupole_coupling_size_MHz": 5.22, "highest_NQR_line_MHz": 1.45}, "O3": {"Vzz_1e21_V_per_m2": 7.31, "asymmetry": 0.79, "isotope": "17O", "quadrupole_coupling_size_MHz": 4.53, "highest_NQR_line_MHz": 1.24}}}, "structure": {"cell": {"a": 4.612, "c": 8.906}, "sites": [["Ga", "2a", 0, 0, 0], ["Rh", "2a", 0, 0, 0.3326], ["Mo", "2a", 0, 0, 0.6619], ["O", "4c", 0.1915, 0.1915, 0.8259], ["O", "4c", 0.1996, 0.1996, 0.1626], ["O", "4c", 0.2024, 0.2024, 0.5092]], "relaxed_in": "r²SCAN", "starting_structure": "a calculated one from the Alexandria database"}, "ground_state": {"method": "r²SCAN", "program": "dft", "energy_above_hull_meV_per_atom": 43, "magnetic_order": "none"}, "notes_on_the_results": {"notes": ["Among the atoms of Ga, Vzz lies along 2 different directions.", "By Löwdin's projections, Ga's p orbital along the axis of Vzz holds 0.42 electrons, and the two across it 0.44 each on average. These counts move charge from anions to cations, so they compare only between sites with like neighbours, and to about 0.03 electron. In our tests an imbalance of under 0.2 electron followed the gradient poorly.", "Where the asymmetry is near 1, Vzz's sign and axis say little.", "The remaining notes are on the crystal's structure and ground state.", "In r²SCAN, a gap as narrow as this crystal's is often half the real one, or less."]}, "run_times": {"this_property": ["r²SCAN single point with electric field gradients (18 atoms, 192 k-points): 16 s on 4 vCPUs (AMD EPYC).", "r²SCAN single point (18 atoms, 192 k-points): 27 s on 4 vCPUs (AMD EPYC).", "Together these used 2.9 vCPU-minutes."]}}